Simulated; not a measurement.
{"formula": "In2Ti5N3", "space_group": "R-3m", "property": "surface energy and work function", "of": {"face": "(0 0 0 1)", "terminations": ["Ti, with N at 1.12 Å beneath it as cut", "In, with Ti at 2.39 Å and N at 3.45 Å beneath it as cut"]}, "method": {"name": "r²SCAN on a slab", "program": "dft", "known_error": "In our r²SCAN tests, work functions were 0.2 eV too low on average and up to 0.7 (37 faces of 16 crystals), and five elements' mean surface energies within 21% of measurement; compounds' are untested."}, "notes": ["The surface stress is rough: in our test on one face of a metal, it went from 0.8 to 1.9 N/m with the mesh and the thickness.", "The cut breaks 37.0 In–Ti (2.98 Å) bonds per nm², for the two new faces together.", "The slab's two sides differ, so its energy and stress are their means, and any pair of numbers is in the order of the terminations.", "The slab is bare and stoichiometric. A learned potential (PET-OMat) chose its cut and starting positions, from which r²SCAN relaxed it, with its middle held. A reconstruction may have been missed, and no other thickness was tried."], "values": {"mean_surface_energy_J_per_m2": 1.91, "work_function_eV": [4.78, 3.99], "mean_tensile_surface_stress_averaged_over_directions_N_per_m": 1.9, "outer_atoms_move_out_from_slab_middle_A": [{"Ti": -0.03}, {"In": 0.06}]}, "structure": {"cell": {"a": 3.06, "c": 49.282}, "sites": [["In", "6c", 0, 0, 0.0953], ["Ti", "3a", 0, 0, 0], ["Ti", "6c", 0, 0, 0.1894], ["Ti", "6c", 0, 0, 0.2867], ["N", "3b", 0, 0, 0.5], ["N", "6c", 0, 0, 0.3585]], "relaxed_in": "r²SCAN", "starting_structure": "a calculated one, made by putting other elements into a structure from the Materials Project or the Crystallography Open Database and relaxing it with the learned potential PET-OMat", "slab": {"atoms": 10, "thickness_A": 16.4, "surface_cell": {"a": 3.06, "b": 3.06, "gamma": 120.0}}}, "ground_state": {"method": "r²SCAN", "program": "dft", "energy_above_hull_meV_per_atom": 12, "magnetic_order": "none"}, "notes_on_the_results": {"notes": ["Another cut of this face gives 1.92 J/m², as the mean of its two sides."]}, "run_times": {"this_property": ["The learned potential PET-OMat, first guess at the structure, which DFT may not use (10 atoms): 11 s on 4 vCPUs (Intel Xeon).", "The learned potential PET-OMat, screening and relaxations of candidate slabs, 3 runs (at most 112 atoms): from 21 s (1 face) to 4.5 min (14 faces) on 16 vCPUs, summing to 6.2 min.", "r²SCAN relaxation in a fixed cell, 2 runs (40 atoms, 36 k-points, cell with vacuum): 55 s (5 steps) and 88 s (6 steps) on 16 vCPUs.", "r²SCAN single point, 4 runs: from 50 s (10 atoms, 1,296 k-points) to 2.2 min (10 atoms, 1,800 k-points) on 4 vCPUs, summing to 6.0 min.", "r²SCAN single point (40 atoms, 72 k-points, cell with vacuum): 1.8 min on 16 vCPUs (AMD EPYC).", "r²SCAN relaxation in a fixed cell (10 atoms, 144 k-points, cell with vacuum, 4 steps): 13 s on 16 vCPUs (Intel Xeon).", "r²SCAN relaxation in a fixed cell (10 atoms, 144 k-points, cell with vacuum, 5 steps): 32 s on 4 vCPUs (Intel Xeon Platinum 8259CL).", "r²SCAN single point, 2 runs (10 atoms, 324 k-points, cell with vacuum): 18 to 22 s each on 4 vCPUs (Intel Xeon 6975P-C).", "Together these used 3.3 vCPU-hours.", "These runs were for 4 cuts of its faces together."]}}